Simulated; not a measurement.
{"formula": "RbCu2H3", "space_group": "Cmcm", "property": "relaxed structure and formation energy", "method": {"name": "r²SCAN", "program": "dft", "known_error": "On compounds other than oxides and halides in our tests, it missed measured formation enthalpies by 0.06 eV per atom and volumes by 1.6% on average. Its competing phases and elements may have used any of our builds. Put on one zero, their energies agreed within 0.13 meV per atom in nine of ten, but about one magnetic run in fifty ended in another state."}, "notes": ["A learned potential took the relaxation's first steps, and DFT finished it. No distortion of lower symmetry was looked for, except any that an order of spins or orbitals brings, so the crystal may be unstable against one.", "The hull is built from a list of measured and predicted phases of these elements, in the same method. Most of those were relaxed by a learned potential and then loosely by DFT, which in a few left the potential's cell as it was.", "In our tests the cohesive energies of 22 transition metals missed by 0.4 eV per atom on average, and a compound carries its elements' errors in proportion.", "The formation energy leaves out zero-point energy, which matters with so much hydrogen.", "A label such as H1 counts that element's sites, in the structure's order.", "The formation energy is relative to bcc Rb, fcc Cu and H₂ molecules.", "Our list of phases has no other structure of this formula, so none was compared.", "The gap in r²SCAN is typically 20 to 30% too narrow, by our tests."], "structure": {"cell": {"a": 7.88, "b": 10.208, "c": 4.689}, "sites": [["Rb", "4c", 0, 0.1871, 0.25], ["Cu", "8e", 0.3441, 0, 0], ["H", "4c", 0, 0.5717, 0.25], ["H", "8g", 0.2342, 0.9207, 0.25]], "relaxed_in": "r²SCAN", "before_relaxation": {"source": "a calculated one, made by putting other elements into a structure from the Materials Project or the Crystallography Open Database and relaxing it with the learned potential PET-OMat", "space_group": "Cmcm", "cell": {"a": 7.96, "b": 10.292, "c": 4.726}, "sites": [["Rb", "4c", 0, 0.1881, 0.25], ["Cu", "8e", 0.3432, 0, 0], ["H", "4c", 0, 0.5712, 0.25], ["H", "8g", 0.2347, 0.9205, 0.25]]}}, "values": {"formation_energy_eV_per_atom": -0.092, "energy_above_hull_meV_per_atom": 37, "cohesive_energy_eV_per_atom": 2.68, "band_gap_eV": 1.92, "gap_is_direct": false, "least_direct_gap_eV": 2.03, "density_g_per_cm3": 3.8, "volume_Å3_per_atom": 15.72, "magnetic_order": "none", "dimensions_of_bonding": 3, "is_polar": false, "nearest_neighbours_Å": {"Cu–H": 1.67, "Rb–H": 3.17}, "neighbours": {"Rb": "10 H at 3.17 to 3.40 Å", "Cu": "4 H (2 at 1.67 and 2 at 1.85 Å) and 3 Cu (2 at 2.34 and 1 at 2.46 Å) [CuH₄, with angles of 95, 97, 117 and 127°]", "H1": "4 Cu at 1.85 Å and 2 Rb at 3.40 Å", "H2": "2 Cu at 1.67 Å (89° apart) and 4 Rb (1 at 3.17, 2 at 3.18 and 1 at 3.29 Å)"}, "shortest_distances_of_other_pairs_Å": {"Rb–Cu": 3.52}, "lowest_mixture_of_other_formulas": [{"formula": "RbCuH2", "space_group": "Fddd", "share_of_atoms": 0.667, "formation_energy_eV_per_atom": -0.194, "structure_is_by_analogy": true}, {"formula": "Cu", "share_of_atoms": 0.167}, {"formula": "H2", "share_of_atoms": 0.167}], "energy_above_that_mixture_meV_per_atom": 37}, "notes_on_the_results": {"notes": ["Through its 4 H, Cu shares edges with 3 Cu, and corners with 2 Cu (Cu–H–Cu 133°). That count leaves out Rb.", "The relaxed crystal is itself among the listed phases, one from Alexandria.", "No moments survive from a start with parallel spins.", "The band gap is indirect, from a point near k = (0.47, 0.46, 0.48) to the zone-boundary point k = (0, 1, 0.5). The least direct gap lies at the zone-boundary point k = (0, 1, 0.5). Here k is in the reciprocal axes of the conventional cell."]}, "run_times": {"relaxation_and_ground_state": ["The learned potential PET-MAD, first guess at the structure, which DFT may not use (12 atoms): 17 s on 4 vCPUs (AMD EPYC).", "r²SCAN single point, 2 runs (12 atoms): 8 s (200 k-points) and 11 s (54 k-points, spin-polarised) on 4 vCPUs.", "r²SCAN relaxation (12 atoms, 54 k-points, 6 steps): 17 s on 4 vCPUs (Intel Xeon).", "r²SCAN single point with band energies, 5 runs (12 atoms, 54 k-points): from 9 s (bands at 8 k-points) to 17 s (bands at 72 k-points) on 4 vCPUs (Intel Xeon), summing to 58 s.", "Together these used 7.4 vCPU-minutes."]}}